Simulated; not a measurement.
{"formula": "HfZrO4", "space_group": "P-1", "property": "a dopant's or impurity's charge states, levels and formation energy", "of": {"defect": "Y on Zr's site"}, "series": ["Guests on Zr's site in HfZrO4 (P-1)", "Y on Zr's site in different crystals"], "results": {"r²SCAN": {"method": {"name": "r²SCAN supercell at one k-point, searched from several starting structures in PBEsol, corrected for its size, and set against HSE06's band edges, with the energies of the states that are stable or nearly so from a larger supercell of 144 atoms", "program": "VASP 6.6.1 for the supercells and the alignment of the band edges, and our DFT code for the host's permittivities, gap in HSE06 and competing phases, with our own scripts for the search, the relaxations and the size correction", "known_error": "As it's run here, 23 levels of single acceptors were 0.20 eV from measured ones on average, or 48% of their mean depth, and mostly too deep. It gave no value for 1 more, which may be the harder ones. The tests of the method as it's run here weren't blind: the calculation, and our rules for which values count, were refined after results on those cases had been seen, though nothing was fitted to them. With earlier builds and no larger supercell, a blind test missed our pass mark on 15 acceptors, whose depths were 0.20 eV from measured ones on average (75% of the mean depth), and mostly too large. Localised holes have come out as much as 0.8 eV too deep, which for Zn in Ga₂O₃ was 108% of the measured depth. Formation energies were checked only for 8 interstitial 3d metals in Si, and were 0.43 eV (16%) from measured ones on average, and mostly too low.", "formation_energies": "They are VASP's, all raised by 0.04 eV, which is our DFT code's difference from it on single points at a charge of −1, each with its own elements. That is because VASP's PAW files here are lighter."}, "values": {"host_band_gap_in_HSE06_eV": 5.38, "stable_charges": [1, 0, -1], "transition_levels": [{"charges": "+1/0", "rests_on": "the carrier's orbital in the distorted cell without it, which avoids self-interaction", "above_valence_band_eV": 0.65, "below_conduction_band_eV": 4.73}, {"charges": "0/-1", "rests_on": "the carrier's orbital in the distorted cell without it, which avoids self-interaction", "above_valence_band_eV": 0.79, "below_conduction_band_eV": 4.59, "kind": "hole localised at the defect"}], "formation_energy_with_fermi_level_at_valence_band_top_eV": {"+1": 1.32, "0": 1.97, "-1": 2.76}, "formation_energy_with_fermi_level_in_mid_gap_eV": 0.07, "growth_for_these_energies": {"favours_the_defect": "most", "chemical_potentials_from_elements_at_0_K_eV": {"Y": -8.3, "Zr": -9.04}, "in_equilibrium_with": ["O₂ gas at 1000 K and 1 bar", "solid ZrO₂ from the Materials Project", "solid Y₂Zr₄O₁₁ from our own calculations"]}, "unpaired_electrons": {"+1": 0, "0": 1, "-1": 0}, "capture_of_a_carrier": {"charge_before": 0, "captures": "electron", "zero_phonon_line_eV": 4.59, "relaxation_energy_eV": 1.07, "mean_phonon_energy_meV": 50, "huang_rhys_factor": 21.5, "classical_barrier_to_nonradiative_capture_eV": 2.89, "emission_peak_if_radiative_eV": 3.52, "emission_width_at_300_K_eV": 0.63}, "further_charges_may_be_stable": true}, "bader_charges": {"method": "Bader's partition of r²SCAN's density in our DFT code, on VASP's structures and spins, in units of e. They are usually much smaller than formal charges.", "by_the_cell's_charge": {"+1": {"guest": 2.23, "atom_that_it_replaces": 2.69, "nearest_neighbours": [{"element": "O", "count": 7, "mean_charge": -1.2, "in_the_perfect_crystal": -1.36}]}, "−1": {"guest": 2.23, "atom_that_it_replaces": 2.69, "nearest_neighbours": [{"element": "O", "count": 7, "mean_charge": -1.37, "in_the_perfect_crystal": -1.36}]}}}, "second_code": {"method": "Our DFT code repeated the stable states in r²SCAN as single points on VASP's structures and spins, with its own PAW files and its own energies of the elements. It then searched each for a lower electronic state, with the spin free and the atoms held. The structures, the band edges, any change in a larger supercell and any hydrogen-like estimate are taken from the first calculation, so those aren't checked. For a localised carrier only the closed shell at its structure was repeated, since its energy is taken from that.", "levels_above_valence_band": {"(+1/0)": {"VASP_eV": 0.65, "dft_eV": 0.69, "difference_as_percent_of_the_gap": 0.9}, "(0/−1)": {"VASP_eV": 0.79, "dft_eV": 0.79, "difference_as_percent_of_the_gap": 0.1}}, "formation_energy_from_the_elements_in_mid_gap": {"VASP_eV": 0.77, "dft_eV": 0.81, "difference_as_percent": 5.8}, "search_by_charge": {"+1": "It found no state more than 0.05 eV lower.", "−1": "It found no state more than 0.05 eV lower."}}}, "HSE06": {"method": {"name": "HSE06 supercell at one k-point, with the atoms relaxed from where r²SCAN left them after a search in PBEsol, and corrected for its size, with r²SCAN's changes of energy in a larger supercell of 144 atoms", "program": "Our DFT code, after the semilocal runs in VASP 6.6.1, with our own scripts for the search, the relaxations and the size correction", "known_error": "As it's run here, 22 levels of single acceptors were 0.12 eV from measured ones on average, or 29% of their mean depth. It gave no value for 2 more, which may be the harder ones. The tests of the method as it's run here weren't blind: the calculation, and our rules for which values count, were refined after results on those cases had been seen, though nothing was fitted to them. It usually binds a localised hole less deeply than the study in r²SCAN does."}, "values": {"host_band_gap_eV": 5.45, "stable_charges": [1, -1], "transition_levels": [{"charges": "+1/-1", "above_valence_band_eV": 0.87, "below_conduction_band_eV": 4.58}], "further_charges_may_be_stable": true}}, "DD-RSH-CAM": {"method": {"name": "DD-RSH-CAM supercell at one k-point, with the atoms relaxed from where r²SCAN left them after a search in PBEsol, and corrected for its size, with r²SCAN's changes of energy in a larger supercell of 144 atoms", "program": "Our DFT code, after the semilocal runs in VASP 6.6.1, with our own scripts for the search, the relaxations and the size correction", "known_error": "As it's run here, 20 levels of single acceptors were 0.53 eV from measured ones on average, or 122% of their mean depth, and mostly too deep. We count that as a miss. It gave no value for 4 more, which may be the harder ones. The tests of the method as it's run here weren't blind: the calculation, and our rules for which values count, were refined after results on those cases had been seen, though nothing was fitted to them. Localised holes have come out over 1 eV too deep, which for Li in MgO is over 150% of the measured depth."}, "values": {"host_band_gap_eV": 6.53, "stable_charges": [1, -1], "transition_levels": [{"charges": "+1/-1", "above_valence_band_eV": 1.58, "below_conduction_band_eV": 4.95}], "further_charges_may_be_stable": true}}}, "formation_energy_from_the_elements_in_mid_gap": {"about": "The guest comes from its element at 0 K, and any atom that it replaces returns to its own, so no compound limits their chemical potentials. The Fermi level is in the middle of HSE06's gap, and each method has its own lowest charge there. The elements have r²SCAN's structures and magnetic orders in each method, but for weak moments and moves worth under 0.05 eV, and any change that r²SCAN found in a larger supercell is added in each. Unless it's noted otherwise, the r²SCAN and rev-vdW-DF2 values are VASP's, shifted by our DFT code's difference from it on single points in r²SCAN. The HSE06 value comes from the same code and supercells as its levels, with no dispersion forces. The rev-vdW-DF2 value comes from single points in VASP on r²SCAN's structures and spins, at each charge within 0.5 eV of the lowest in r²SCAN. HSE06's and rev-vdW-DF2's formation energies haven't been checked against measurements. HSE06's value rests on elemental Y and Zr, and a hybrid is poorly suited to a metal with partly filled d bands.", "r²SCAN": {"program": "VASP, shifted towards our DFT code", "charge": -1, "energy_eV": 0.81}, "HSE06": {"program": "our DFT code", "charge": -1, "energy_eV": 0.82, "by_charge_with_fermi_level_at_valence_band_top_eV": {"+1": 1.8, "−1": 3.54}}, "rev-vdW-DF2": {"program": "VASP, shifted towards our DFT code", "charge": -1, "energy_eV": 0.67}, "agreement": {"on_the_sign": "they agree", "spread_eV": 0.15, "spread_as_percent_of_the_mean_size": 20}}, "explaining_quantities": {"about": "These are for the first supercell, and the charges that came out stable, except those whose energy is only an estimate. Each functional relaxes from the last one's structure, and stops once it's predicted to gain under 8 meV more (16 in r²SCAN, after its first step), so distances may be a few hundredths of an Å off its own minimum, or still the last one's. One k-point can split bonds that should be equal, by as much as 6% for a soft centre in a narrow gap, and so a splitting of that size doesn't show a real distortion. A guest's move off its site may be false too. Orbitals are Kohn–Sham ones at the supercell's one k-point, which misses the band edges, and count from that functional's own valence-band top with no correction for the cell's charge, so they aren't transition levels. The nearest atoms needn't all be bonded.", "host_band_edges_on_r²SCAN's_structure_with_the_mean_potentials_aligned": {"r²SCAN": {"valence_band_top_eV": 0.0, "conduction_band_bottom_eV": 4.29}, "HSE06": {"valence_band_top_eV": -0.7, "conduction_band_bottom_eV": 4.68}}, "host_static_permittivity_in_r²SCAN_principal_values": [15.5, 19.6, 21.4], "r²SCAN": {"moments_and_shares": "within VASP's atomic spheres", "nearest_atoms_of_the_replaced_atom_Å": {"O": [2.06, 2.07, 2.15, 2.16, 2.18, 2.26, 2.27]}, "by_charge": {"+1": {"no_atom_moved_in_this_functional": true, "nearest_atoms_Å": {"O": [2.23, 2.23, 2.29, 2.3, 2.34]}, "guest_off_its_site_Å": 0.19, "largest_move_of_a_host_atom_Å": 0.99, "the_cell's_moment_μB": 0, "highest_filled_orbital": {"eV": -0.03, "percent_on_the_guest": 1}, "lowest_empty_orbital": {"eV": 3.51, "percent_on_the_guest": 1}}, "0": {"nearest_atoms_Å": {"O": [2.22, 2.27, 2.27, 2.27, 2.29, 2.34]}, "guest_off_its_site_Å": 0.12, "largest_move_of_a_host_atom_Å": 0.14, "percent_of_the_trapped_carrier_on_the_guest": 2}, "-1": {"no_atom_moved_in_this_functional": true, "nearest_atoms_Å": {"O": [2.18, 2.25, 2.27, 2.3, 2.34, 2.35]}, "guest_off_its_site_Å": 0.04, "largest_move_of_a_host_atom_Å": 0.12, "the_cell's_moment_μB": 0, "highest_filled_orbital": {"eV": -0.01, "percent_on_the_guest": 0}, "lowest_empty_orbital": {"eV": 4.52, "percent_on_the_guest": 0}}}}, "HSE06": {"moments_and_shares": "Hirshfeld's and Voronoi's, in our DFT code", "nearest_atoms_of_the_replaced_atom_Å": {"O": [2.05, 2.06, 2.14, 2.16, 2.26, 2.27]}, "by_charge": {"+1": {"nearest_atoms_Å": {"O": [2.22, 2.23, 2.28, 2.3, 2.32]}, "guest_off_its_site_Å": 0.19, "largest_move_of_a_host_atom_Å": 1.02, "the_cell's_moment_μB": 0, "highest_filled_orbital": {"eV": -0.04, "percent_on_the_guest": 0}, "lowest_empty_orbital": {"eV": 5.29, "percent_on_the_guest": 1}}, "-1": {"nearest_atoms_Å": {"O": [2.24, 2.27, 2.29, 2.34, 2.35]}, "guest_off_its_site_Å": 0.04, "largest_move_of_a_host_atom_Å": 0.13, "the_cell's_moment_μB": 0, "highest_filled_orbital": {"eV": -0.02, "percent_on_the_guest": 0}, "lowest_empty_orbital": {"eV": 5.7, "percent_on_the_guest": 0}}}}, "DD-RSH-CAM": {"moments_and_shares": "Hirshfeld's and Voronoi's, in our DFT code", "nearest_atoms_of_the_replaced_atom_Å": {"O": [2.05, 2.06, 2.13, 2.15, 2.16, 2.26, 2.28]}, "by_charge": {"+1": {"nearest_atoms_Å": {"O": [2.21, 2.23, 2.29, 2.29, 2.33]}, "guest_off_its_site_Å": 0.2, "largest_move_of_a_host_atom_Å": 1.01, "the_cell's_moment_μB": 0, "highest_filled_orbital": {"eV": -0.04, "percent_on_the_guest": 0}, "lowest_empty_orbital": {"eV": 6.48, "percent_on_the_guest": 1}}, "-1": {"nearest_atoms_Å": {"O": [2.25, 2.26, 2.28, 2.35, 2.35]}, "guest_off_its_site_Å": 0.04, "largest_move_of_a_host_atom_Å": 0.13, "the_cell's_moment_μB": 0, "highest_filled_orbital": {"eV": -0.03, "percent_on_the_guest": 0}, "lowest_empty_orbital": {"eV": 6.78, "percent_on_the_guest": 0}}}}}, "structure": {"host": {"relaxed_in": "r²SCAN", "relaxed_by": "our DFT code", "cell": {"a": 5.133, "b": 5.204, "c": 5.312, "alpha": 89.89, "beta": 80.57, "gamma": 89.85}, "sites": [["Hf", "2i", 0.2229, 0.4587, 0.2084], ["Zr", "2i", 0.2246, 0.0427, 0.7095], ["O", "2i", 0.0505, 0.7554, 0.9784], ["O", "2i", 0.052, 0.7403, 0.4782], ["O", "2i", 0.4289, 0.167, 0.3435], ["O", "2i", 0.4318, 0.3345, 0.8447]], "starting_structure": "an ordered model of a disordered alloy, made by putting other elements into a structure from the Materials Project or the Crystallography Open Database and relaxing it with the learned potential PET-OMat"}, "defect_in_r²SCAN": {"supercell_vectors_Å": [[-6.006, 5.199, -5.218], [-6.042, -5.209, -5.214], [-3.35, 0.023, 10.493]], "the_16_nearest_atoms_from_the_guest_by_charge_Å": {"+1": [["O", -0.66, -1.44, 1.48], ["O", 1.94, -0.92, -0.33], ["O", -1.09, -1.46, -1.28], ["O", 1.22, 1.84, -0.29], ["O", -0.93, 1.27, 1.66], ["O", -1.54, 1.31, -1.1], ["O", 1.12, 1.21, -1.66], ["Hf", -2.18, -2.48, 0.42], ["Zr", 2.67, -0.32, -2.2], ["Hf", -2.09, 2.76, 0.39], ["Zr", -2.66, -0.31, -2.26], ["Zr", -1.7, -0.29, 3.05], ["O", -3.37, -1.0, -0.36], ["Hf", -0.44, 2.41, -2.62], ["O", 1.3, -1.67, -2.94], ["Hf", 0.44, 2.41, 2.73]], "0": [["O", 1.91, -0.99, -0.27], ["O", -0.67, -1.5, 1.5], ["O", 1.32, 1.69, 0.73], ["O", 0.81, 0.78, -1.97], ["O", -1.11, -1.56, -1.22], ["O", -1.6, 1.28, -1.02], ["O", -1.07, 1.2, 1.7], ["Zr", 2.51, -0.35, -2.19], ["Hf", -2.2, -2.53, 0.46], ["Zr", -2.63, -0.33, -2.17], ["Hf", -2.16, 2.68, 0.45], ["Hf", -0.39, 2.25, -2.61], ["O", -3.34, -0.98, -0.23], ["Zr", -1.73, -0.35, 3.05], ["Hf", 0.48, 2.31, 2.67], ["O", 1.32, -1.88, -2.88]], "-1": [["O", 1.84, -1.09, -0.33], ["O", 1.22, 1.64, 0.74], ["O", -0.71, -1.54, 1.48], ["O", 0.76, 0.7, -2.03], ["O", -1.65, 1.22, -1.04], ["O", -1.16, -1.61, -1.24], ["O", -1.17, 1.13, 1.69], ["Zr", 2.46, -0.42, -2.21], ["Hf", 0.46, 2.21, 2.6], ["Hf", -2.2, 2.62, 0.43], ["Hf", -2.24, -2.58, 0.44], ["Hf", -0.44, 2.19, -2.64], ["Zr", -2.67, -0.4, -2.18], ["Zr", -1.79, -0.41, 3.05], ["O", -3.39, -1.04, -0.24], ["O", 2.15, -1.93, 2.31]]}}}, "notes": {"on all the methods": ["Charges from +1 to −1 were calculated, in a supercell of 72 atoms whose images lie 9.5 Å apart. There, at one mean-value k-point, away from Γ, VASP relaxed 59 defect structures with PBEsol, and then, with r²SCAN, the best at each charge that the defect held. A relaxation stops, often at its first step in the second functional, once it is predicted to gain under 4 meV more in the first or 8 meV in the second (16 after its first step), and that gain is counted. One that runs out of steps may have up to 50 meV left. The size correction (after Kumagai and Oba) uses a static permittivity of 16 to 21 by axis. Of the structures in PBEsol, 16 began from random distortions, at charges of +1 and −1, and eleven of these came to no usable end. Where PBEsol left other forms near the best there, the lowest few were relaxed in r²SCAN too. Last, at +1, 16 in PBEsol began with two of the host's O atoms joined. That stage found no clearly lower state that is counted.", "The search didn't go past a charge of +1, at which two O are bonded to each other. Such a state can often take a further hole, so a higher charge may be stable.", "This Y has no valence electron left to give once the defect's charge is −1, so at +1 the further holes are on the host's atoms.", "Only the nearest neighbours are listed, so longer bonds may be left out.", "Every value leaves out spin–orbit coupling, which in r²SCAN hardly changes the host's gap.", "The host was relaxed with its symmetry kept. On a coarser k-mesh that both codes took, VASP's gap with the supercell's PAW files differs from our DFT code's in HSE06 by −0.027 eV (−0.5%), and in DD-RSH-CAM by −0.047 eV (−0.7%). The conduction-band bottom is set by our DFT code's gap, so depths below it from VASP's cells would change by as much against VASP's own.", "DD-RSH-CAM's share of exact exchange comes from the electronic permittivity in r²SCAN, and wasn't made self-consistent. Fitted to the screening in the random-phase approximation on r²SCAN's bands, its inverse range is 1.49 Å⁻¹.", "The search can still miss a lower structure. In 91 settled defects of a random sample, twelve further random starting structures at each charge that they held lowered the least energy at some Fermi level by over 0.1 eV in 11, in r²SCAN's first supercell. The median of those falls was 0.4 eV (17% of the gap), and the largest 1.9 eV. Counting unstable charges too, 27 of 424 states fell by over 0.1 eV. This record's values include no such further random structures.", "To scale any error here, 0.1 eV is 1.9% of this crystal's gap in HSE06. The tests and other runs of ours that the methods' notes cite mostly used earlier builds of the programs."], "on r²SCAN": ["Aligned by the mean electrostatic potential, HSE06's valence-band top lies 0.70 eV below r²SCAN's, and its conduction-band bottom 0.39 eV above r²SCAN's, whose gap is 4.29 eV with the supercell's settings. Unless it is said below, a deep level stays put while those edges move, so its depth changes by that edge's shift.", "With r²SCAN, VASP also relaxed the states that are stable or nearly so in a larger supercell, of 144 atoms whose images lie 12.4 Å apart, and corrected them likewise. That changed their energies by +0.07 eV at +1, −0.02 eV at 0 with the hole trapped and −0.01 eV at −1. The results include those changes, while the structures and the relaxation that follows a capture are the first cell's. Any other charge takes the change of the nearest one that was repeated without a trapped carrier. Counting from the valence-band top, the first cell alone gave (+1/0) at 0.73 eV; (0/−1) at 0.78 eV.", "At the level (0/−1) the hole is localised on a single O (one with 2 Hf and 1 Y neighbours). Its energy is taken from the orbital that it empties, in the distorted cell with that orbital filled, since r²SCAN would spread it out, and moves with the valence-band top from r²SCAN to HSE06.", "At a charge of 0 the defect has the localised hole. 68% of its orbital is on one O, with 8% on another O nearby. The first O's 2 bonds to Hf, of 1.99 to 2.09 Å, lengthen by 0.11 Å, and its bond to Y, of 2.18 Å, lengthens by 0.09 Å.", "At a charge of 0 the defect can capture an electron from the conduction-band bottom, which frees 4.59 eV. The atoms then move, by 2.6 amu^½ Å in mass-weighted distance, and give 1.07 eV to phonons, so the emission peaks at 3.52 eV. Of that relaxation, 0.33 eV is the correction for the cell's size, mostly for the ions' polarisation beyond it. The motion and its forces are only those within the cell. By the forces that set off that motion, the phonons' mean energy is 50 meV, and so the Huang–Rhys factor is 22. That makes the band 0.54 eV wide at half its height in the cold, and 0.63 eV at 300 K. The two states' parabolas cross 2.9 eV up, which is the classical barrier to capture without light. Any error in HSE06's gap passes into these energies. Stiff modes rule the phonons' mean energy, so the Huang–Rhys factor is a lower bound. The electron is taken from its band's edge, though by this method it first traps itself in this crystal, by 0.17 eV, which would lower the zero-phonon line by as much. In our tests of an earlier version of this method in GaN, emission peaks were 0.15 to 0.9 eV too low, or 4 to 26% of its gap.", "By this method a hole also traps itself in the perfect crystal, by 0.35 eV, so no more than the rest of its depth binds it to the defect.", "O₂ is taken as no richer than at 1000 K and 1 bar, and all else is at 0 K. With the Fermi level less than 2.62 eV below the conduction-band bottom its energy is below zero, so it would form until it had pushed the Fermi level back.", "The charge 0 is stable by only 0.07 eV, which is within this method's error, so it may not be stable at all. Where Y has a partly filled d shell, its levels are less sure, since r²SCAN misplaces such a shell. HSE06 often makes so wide a gap too narrow, by a few tenths of an eV or, in the widest, by over 2 eV, so levels may lie further from one edge or both than is given, and one just inside the true gap may be missed. The edges' error also passes into the formation energies of charged states, and of those with a shallow or localised carrier.", "The chemical potentials rest on energies at 0 K in r²SCAN, by our DFT code, of the elements, the host and any competing phases, each relaxed within its symmetry and searched for lower magnetic states in small cells. Those phases were picked from lists of known and predicted crystals by earlier calculations and learned potentials' estimates, so one may have been missed. Unmeasured cells that seem to be only the host with a little of the guest weren't counted.", "The potentials depend on a compound of which our lists have no measured structure. If it isn't really so stable, the defect would usually cost less.", "Between the charges +1 and −1 this Y's Bader charge changes by only 0.01 e, so the carriers that make that difference probably lie mostly on the host's atoms."], "on HSE06": ["Our DFT code then relaxed the perfect cell and three of the defect's structures in HSE06, on the same lattice. The perfect cell's atoms moved by up to 0.02 Å, which gained 0.10 eV, and the defect's structures were given the same moves beforehand. The valence-band top and the gap of 5.45 eV are HSE06's by our DFT code for the crystal's own cell, whose atoms were relaxed likewise, but on a k-mesh and with its symmetry kept. That widened the gap by 0.07 eV.", "At each structure's end our DFT code searched for a lower electronic state, with the net spin free. The atoms were held in that search, so it can miss a state that is lower only once they have moved. For the states that count it found none more than 0.03 eV lower.", "With r²SCAN, VASP also relaxed the states that are stable or nearly so in a larger supercell, of 144 atoms whose images lie 12.4 Å apart, and corrected them likewise. That changed their energies by +0.07 eV at +1, −0.02 eV at 0 and −0.01 eV at −1. HSE06 wasn't run in that cell, and its energies at those charges are given the same changes. Any other charge takes the change of the nearest one that was repeated without a trapped carrier. Where its own hole is spread and not trapped, that state takes the change of the one without it.", "As the Fermi level rises through the gap, the defect's charge goes from +1 to −1. (+1/−1) lies 0.87 eV above the valence-band top and 4.58 eV below the conduction-band bottom. It takes more than one electron at once (negative U), and there the charge 0 lies 0.34 eV higher.", "Counting from the valence-band top, the study from r²SCAN's energies, in HSE06's gap of 5.38 eV on r²SCAN's structure, has (+1/0) at 0.64 eV; (0/−1) at 0.79 eV. That study's energy at a charge of 0 isn't plain r²SCAN's, whose self-interaction tends to spread a carrier. The trapped hole's energy is taken from its orbital, as calculated in the same structure without that carrier.", "The defect's own relaxation in HSE06 gained 0.04 eV at +1, 0.01 eV at 0 and 0.00 eV at −1. With self-interaction taken out, the study in r²SCAN traps a hole 0.79 eV from the valence-band top, at a charge of 0. Methods can differ by half an eV or more on such a carrier, even on one structure.", "The following capture's numbers are only for information, and aren't settled, since one of its two states isn't counted as stable. At a charge of 0 the defect can capture an electron from the conduction-band bottom, which frees 4.92 eV. The atoms then move, by 3.0 amu^½ Å in mass-weighted distance, and give 1.28 eV to phonons, so the emission peaks at 3.64 eV. Of that relaxation, 0.36 eV is the correction for the cell's size, mostly for the ions' polarisation beyond it. The motion and its forces are only those within the cell. By the forces that set off that motion, the phonons' mean energy is 49 meV, and so the Huang–Rhys factor is 26. That makes the band 0.59 eV wide at half its height in the cold, and 0.69 eV at 300 K. The two states' parabolas cross 2.6 eV up, which is the classical barrier to capture without light. Any error in HSE06's gap passes into these energies. This capture is at the level (0/−1), 0.53 eV above the valence-band top and 4.92 eV below the conduction-band bottom. That isn't among the levels above, since the state at a charge of 0 misses being stable by 0.34 eV where it comes nearest. In that state, with one unpaired electron and 75% of the atoms' spin on one O, it has 7 O at 2.16 to 2.35 Å, where Zr had 7 O at 2.04 to 2.27 Å.", "HSE06 often makes so wide a gap too narrow, by a few tenths of an eV or, in the widest, by over 2 eV, so levels may lie further from one edge or both than is given, and one just inside the true gap may be missed."], "on DD-RSH-CAM": ["Our DFT code then relaxed the perfect cell and three of the defect's structures in DD-RSH-CAM, on the same lattice. The perfect cell's atoms moved by up to 0.06 Å, which gained 0.20 eV, and the defect's structures were given the same moves beforehand. The valence-band top and the gap of 6.53 eV are DD-RSH-CAM's by our DFT code for the crystal's own cell, whose atoms were relaxed likewise, but on a k-mesh and with its symmetry kept. That widened the gap by 0.14 eV. DD-RSH-CAM's share of exact exchange falls from 100% at short range to 21% at long range, which is the inverse of the crystal's electronic permittivity, and is half way between at 0.3 Å. Where a band edge is made of d levels whose shell isn't full, DD-RSH-CAM's gap can be far too wide: by 1 to 3 eV in the monoxides from MnO to NiO (Liu et al., 2020, J. Phys.: Condens. Matter 32, 015502). In our tests it is 0.7 eV too wide in TiO₂, whose shell is empty, and in LiCoO₂, whose cobalt has no moment, it is 6.5 eV where HSE06 gives 4.2.", "At each structure's end our DFT code searched for a lower electronic state, with the net spin free. The atoms were held in that search, so it can miss a state that is lower only once they have moved. For the states that count it found none more than 0.03 eV lower.", "With r²SCAN, VASP also relaxed the states that are stable or nearly so in a larger supercell, of 144 atoms whose images lie 12.4 Å apart, and corrected them likewise. That changed their energies by +0.07 eV at +1, −0.02 eV at 0 and −0.01 eV at −1. DD-RSH-CAM wasn't run in that cell, and its energies at those charges are given the same changes. Any other charge takes the change of the nearest one that was repeated without a trapped carrier. Where its own hole is spread and not trapped, that state takes the change of the one without it.", "As the Fermi level rises through the gap, the defect's charge goes from +1 to −1. (+1/−1) lies 1.58 eV above the valence-band top and 4.95 eV below the conduction-band bottom. It takes more than one electron at once (negative U), and there the charge 0 lies 0.18 eV higher.", "Counting from the valence-band top, the study from r²SCAN's energies, in HSE06's gap of 5.4 eV, has (+1/0) at 0.64 eV; (0/−1) at 0.79 eV. That puts (+1/0) 4.73 eV and (0/−1) 4.59 eV below HSE06's conduction-band bottom. That study's energy at a charge of 0 isn't plain r²SCAN's, whose self-interaction tends to spread a carrier. The trapped hole's energy is taken from its orbital, as calculated in the same structure without that carrier.", "The defect's own relaxation in DD-RSH-CAM gained 0.04 eV at +1, 0.04 eV at 0 and 0.01 eV at −1. With self-interaction taken out, the study in r²SCAN traps a hole 0.79 eV from the valence-band top, at a charge of 0. Methods can differ by half an eV or more on such a carrier, even on one structure.", "The following capture's numbers are only for information, and aren't settled, since one of its two states isn't counted as stable. At a charge of 0 the defect can capture an electron from the conduction-band bottom, which frees 5.13 eV. The atoms then move, by 3.2 amu^½ Å in mass-weighted distance, and give 1.43 eV to phonons, so the emission peaks at 3.69 eV. Of that relaxation, 0.37 eV is the correction for the cell's size, mostly for the ions' polarisation beyond it. The motion and its forces are only those within the cell. By the forces that set off that motion, the phonons' mean energy is 49 meV, and so the Huang–Rhys factor is 29. That makes the band 0.62 eV wide at half its height in the cold, and 0.73 eV at 300 K. The two states' parabolas cross 2.4 eV up, which is the classical barrier to capture without light. Any error in DD-RSH-CAM's gap passes into these energies. This capture is at the level (0/−1), 1.40 eV above the valence-band top and 5.13 eV below the conduction-band bottom. That isn't among the levels above, since the state at a charge of 0 misses being stable by 0.18 eV where it comes nearest. In that state, with one unpaired electron and 83% of the atoms' spin on one O, it has 7 O at 2.16 to 2.35 Å, where Zr had 7 O at 2.04 to 2.28 Å."]}, "run_times": ["HSE06 single point, with a search for lower states, in our DFT code (72 atoms): 23 s on one H200.", "HSE06 relaxation, with a search for lower states, in our DFT code (72 atoms): 20 s on one H200.", "HSE06 band edges of the host in our DFT code (12 atoms): 26 s on 16 vCPUs (AMD EPYC).", "HSE06 relaxation of the host's own cell in our DFT code (12 atoms): 180 s on 8 vCPUs (Intel Xeon).", "HSE06 band edges of the host in our DFT code (12 atoms): 40 s on 8 vCPUs (AMD EPYC).", "HSE06 relaxation, with a search for lower states, in our DFT code, 3 runs (72 atoms): 612 to 1,288 s each on 8 vCPUs (AMD EPYC, Intel Xeon).", "DD-RSH-CAM single point, with a search for lower states, in our DFT code (72 atoms): 27 s on one H200.", "DD-RSH-CAM relaxation, with a search for lower states, in our DFT code (72 atoms): 22 s on one H200.", "DD-RSH-CAM band edges of the host in our DFT code (12 atoms): 32 s on 16 vCPUs (AMD EPYC).", "DD-RSH-CAM relaxation of the host's own cell in our DFT code (12 atoms): 278 s on 8 vCPUs (Intel Xeon).", "DD-RSH-CAM band edges of the host in our DFT code (12 atoms): 132 s on 8 vCPUs (AMD EPYC).", "DD-RSH-CAM relaxation, with a search for lower states, in our DFT code, 3 runs (72 atoms): 792 to 2,622 s each on 8 vCPUs (AMD EPYC, Intel Xeon).", "HSE06 single point, with a search for lower states, in our DFT code (72 atoms): 174 s on 8 vCPUs (AMD EPYC).", "DD-RSH-CAM single point, with a search for lower states, in our DFT code (72 atoms): 677 s on 8 vCPUs (Intel Xeon).", "HSE06 single point of a reference in our DFT code, 2 runs (2 atoms): 32 to 41 s each on 8 vCPUs (AMD EPYC).", "r²SCAN single point, with a search for lower states, in our DFT code, 4 runs (72 atoms): 45 to 136 s each on 8 vCPUs (AMD EPYC).", "r²SCAN single point of a reference in our DFT code, 2 runs (2 atoms): 8 to 11 s each on 8 vCPUs (AMD EPYC, Intel Xeon)."]}